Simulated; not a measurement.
{"material": "Fm-3m VH₂(111) on P6₃/mmc Ta₂GaC(0001)", "family": "joints between two conductors", "design": {"substrate": "Ta2GaC", "film": "VH2", "fit": 1}, "method": "One abrupt interface between two stoichiometric slabs in vacuum, at 0 K, with the film strained to the substrate. Each crystal was relaxed beforehand in r²SCAN+rVV10 in VASP. The learned potential PET-MAD ranked its faces and endings, and with D3 chose the arrangement, and but for a ferromagnet set the film's thinning and inner displacements and each slab's far face, which DFT holds as they are. r²SCAN+rVV10 in our DFT code (PAW, 480 eV, dipole correction) relaxed up to 6 Å on each side of the interface, and the same atoms of each slab alone, for up to three pairs of endings. The values are those of the pair with the highest work of separation less what its two cuts cost in the potential.", "check_against_measurements": {"summary": "The works were compared with published values for 30 pairs. The 6 pairs of solid elements, whose values rest on estimated surface energies, were 0.27 J/m² off (root mean square), but the 24 of a metal on a carbide, nitride or boride, mostly measured as liquid drops and then raised by 28% (the median by which the solid metals' calculated surface energies exceed their liquids' measured surface tensions), were 1.3 J/m² too high on average, and their differences hardly beat predicting none (1.15 against 1.26 J/m²). The work functions of 41 faces, nearly all of elements, were 0.31 eV off, and 0.11 eV too low on average. Works between other compounds, and the distance, are unchecked. About a fifth of the library was added after this comparison: most of its magnets, ordered alloys and semimetals, every crystal of over 24 atoms, and those with Pr, Nd or a noble gas.", "properties": {"work of separation": {"bar": "missed, with an error in a change of 1.18 J/m², against a bar of 0.45 and 1.44 for predicting no change", "least_change_taken_as_resolved": "1.45 J/m²"}, "contact potential": {"bar": "missed, with an error in a change of 0.41 eV, against a bar of 0.30 and 0.82 for predicting no change", "least_change_taken_as_resolved": "0.45 eV"}}}, "warnings": ["Nothing tests whether the two crystals would react, or whether this interface could be grown. Other faces, endings or oxygen contents can give very different values."], "substrate": {"formula": "Ta2GaC", "space_group": "P6_3/mmc", "lattice_lengths_A": [3.097, 3.097, 13.534], "face": "(0001)", "cells_in_the_ending": 1, "outer_planes_before_relaxing": "Ta, C at 1.2 Å, Ta at 2.5 Å", "bare_work_function_eV": 5.08}, "film": {"formula": "VH2", "space_group": "Fm-3m", "lattice_lengths_A": [4.182, 4.182, 4.182], "face": "(111)", "cells_in_the_ending": 1, "outer_planes_before_relaxing": "H, V at 0.6 Å, H at 1.2 Å, H at 2.4 Å", "bare_work_function_eV": 4.32}, "fit": "1 cell of VH₂(111) on 1 of Ta₂GaC(0001), with [01-1] along [11-20], in 8.3 Å² and 20 atoms; the film is strained by +4.7% and +4.7% in the plane and −3.4% along its normal", "values": {"work_of_separation_J_per_m2": 4.99, "shortest_distance_across_A": 1.9, "contact_potential_eV": -0.75}, "standard_errors": {}, "definitions": {"work_of_separation_J_per_m2": "The energy to part the interface into two relaxed slabs, with the film still strained.", "shortest_distance_across_A": "The shortest distance between an atom of the substrate and one of the film.", "contact_potential_eV": "The film's work function less the substrate's, on the bare faces that join."}, "search": ["the learned potential PET-MAD, with D3's dispersion, relaxed 32 placings of 2 pairs of endings, and has a work of separation of 5.36 J/m² for this one", "Ta₂GaC ends, before relaxing and in one cell of its face, in Ta, C at 1.2 Å, Ta at 2.5 Å", "VH₂ ends, before relaxing and in one cell of its face, in H, V at 0.6 Å, H at 1.2 Å, H at 2.4 Å"], "other_endings": [], "bonding": "shortest distance across 1.90 Å (H–Ta, the film's atom first); contacts within 1.17 times their covalent radii and 0.7 Å of both atoms' shortest: H–Ta 12.0 per nm² at 1.90 Å", "structure": {"cell_A": [[3.097, 0.0, 0.0], [-1.548, 2.682, 0.0], [0.0, 0.0, 34.56]], "symbols": "Ga Ta C Ta Ga Ta C Ta H V H H V H H V H H V H", "substrate_atoms": 8, "positions_from_the_learned_potential_A": [[0.0, 1.79, 6.65], [1.55, 0.9, 8.77], [0.0, 0.0, 10.01], [0.0, 1.79, 11.27], [1.55, 0.89, 13.42], [0.0, 1.79, 15.57], [-0.0, 0.0, 16.81], [1.55, 0.9, 18.04], [0.03, 0.01, 27.91], [0.04, 1.8, 27.21], [1.58, 0.9, 26.83], [0.01, 1.8, 25.49], [1.56, 0.9, 25.0], [0.01, 0.01, 24.47], [1.55, 0.9, 23.19], [0.01, 0.01, 22.69], [0.0, 1.8, 22.19], [0.0, 0.01, 20.9], [0.0, 1.79, 20.4], [1.55, 0.9, 19.95]], "relaxed_positions_A": [[0.0, 1.79, 6.65], [1.55, 0.9, 8.77], [0.0, 0.0, 10.01], [0.0, 1.79, 11.27], [1.55, 0.89, 13.42], [-0.0, 1.79, 15.58], [0.0, 0.0, 16.82], [1.55, 0.89, 18.05], [-0.0, 0.02, 27.98], [-0.0, 1.81, 27.28], [1.54, 0.92, 26.9], [-0.03, 1.81, 25.56], [1.52, 0.92, 25.07], [-0.03, 0.02, 24.54], [1.55, 0.9, 23.26], [0.0, 0.01, 22.71], [-0.0, 1.8, 22.22], [0.0, 0.0, 20.94], [0.0, 1.79, 20.43], [1.55, 0.9, 19.94]], "largest_force_eV_per_A": 0.018}, "run_times": ["structure search with the learned potential PET-MAD and D3 (20 atoms): 88 s on 16 vCPUs (AMD EPYC).", "r²SCAN+rVV10 relaxation of a slab in our DFT code, 3 runs (8 to 20 atoms): 22 to 33 s each on 16 vCPUs (AMD EPYC).", "r²SCAN+rVV10 single point of a slab in our DFT code, 3 runs (8 to 20 atoms): 8 to 15 s each on 16 vCPUs (AMD EPYC, Intel Xeon)."]}